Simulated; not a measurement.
{"material": "NbIr on BAs(001)", "family": "metallic compounds on III–V and II–VI semiconductors", "design": {"semiconductor": "BAs", "face": "(001)", "contact": "NbIr"}, "name": "NbIr on BAs(001)", "semiconductor": "BAs", "semiconductor_face": "(001)", "contact": "NbIr", "contact_structure": "relaxed from COD 2310164", "contact_space_group": "P4/mmm", "spin": "none, so any magnetic order is left out", "terminating_element": null, "segregated_element": null, "method": "Periodic cells of alternating semiconductor and contact, each with two interfaces and its own orientation of the contact, which takes the strain. The learned potential PET-MAD chose each cell's endings and arrangement. Our DFT code then relaxed all but the semiconductor's middle in r²SCAN (PAW, 480 eV). A barrier joins r²SCAN's Fermi level to the bulk's HSE06 band edges through the electrostatic potential in that middle, with spin–orbit coupling in the valence edge. It and the interface energy are means of the cell's two interfaces. The interface energy is against the bulk semiconductor and the strained contact, whose strain energy is the learned potential's, at the chemical potentials given, which are in the middle of any range that is left free, and against the pure element for any added atoms. That with no reservoir has each cell at the potentials that favour it least, of those that the two crystals allow. A relaxation has settled once its forces are under 0.12 eV/Å and the next step promises under 0.03 eV, or once they are under 0.35 eV/Å and two steps have gained under 0.03 eV.", "check_against_measurements": {"summary": "This method failed its comparison with measurements on such contacts. Against 47 published barriers of cleanly laid contacts on III–V crystals, nearly all pure metals and two on an antimony-covered face, it was 0.30 eV off (root mean square), and 0.19 eV too low on average. The difference between two contacts on one crystal was 0.22 eV off, which is worse than the 0.17 eV of predicting none, though the difference between two semiconductors under one metal did beat that. These compounds, the ordered alloys and interface energies are unchecked. So these values are this method's, and aren't known to be a real contact's.", "properties": {}}, "notes": ["with one cell, the barrier is that of the arrangement found, and another search could give a different one", "arsenic's chemical potential is against its layers as r²SCAN relaxed them, which lie much further apart than in grey arsenic", "every interface is clean and at 0 K; the search lets the outer 3 to 4 Å of each crystal mix, which for a reactive metal can take up most or all of the contact, as that may be only 11 Å thick", "the search is short and can miss the lowest arrangement, and the barriers have no image lowering or band bending", "the k-mesh is shifted to leave out the zone's centre, so states at a band's very edge aren't sampled; a negative barrier means that the Fermi level lies in the band, and its size is rough", "VASP supplied the band edges' small steps from the k-mesh to the true extrema, and the spin–orbit shift"], "caution": "Some of these results are doubtful; see the notes after them.", "electron_barrier_eV": 1.23, "hole_barrier_eV": 0.53, "hse06_band_gap_eV": 1.76, "interface_energy_J_per_m2": 1.05, "interface_energy_with_no_reservoir_J_per_m2": 1.12, "values_are": "means over the cells", "cells_without_a_result": 0, "barrier_standard_error_eV": 0.14, "barrier_standard_error_is": "from the 0.14 eV by which such a contact's cells usually scatter", "chemical_potentials_against_the_elements_eV": {"B": -0.1, "As": -0.1, "Nb": -0.59, "Ir": -0.59}, "cells": [{"contact_face": "(101)", "contact_strains_percent": [2.9, -3.0], "area_angstrom2": 68.7, "formula": "As54B48Ir30Nb30", "electron_barrier_eV": 1.23, "hole_barrier_eV": 0.53, "interface_energy_J_per_m2": 1.05, "rough_electron_barriers_at_the_semiconductors_upper_and_lower_faces_from_the_field_in_its_middle_eV": [1.29, 1.18], "k_mesh": [4, 4, 1], "largest_force_eV_per_angstrom": 0.039, "relaxation_settled": true, "thickest_mixed_layer_angstrom": 0.0, "contact_atoms": 60, "contact_atoms_over_3.6_angstrom_from_the_semiconductors": 40, "structure_from_the_learned_potential": {"lattice_angstrom": [[3.384, 6.769, 0.0], [-6.769, 6.769, 0.0], [2.665, 0.453, 35.02]], "species": ["Nb", "Nb", "Nb", "Nb", "Ir", "Ir", "Ir", "Ir", "Nb", "Ir", "Ir", "Ir", "Ir", "Nb", "Nb", "Nb", "Nb", "Nb", "Ir", "Ir", "As", "As", "As", "As", "As", "As", "B", "B", "B", "B", "B", "B", "As", "As", "As", "As", "As", "As", "B", "B", "B", "B", "B", "B", "As", "As", "As", "As", "As", "As", "B", "B", "B", "B", "B", "B", "As", "As", "As", "As", "As", "As", "B", "B", "B", "B", "B", "B", "As", "As", "As", "As", "As", "As", "B", "B", "B", "B", "B", "B", "As", "As", "As", "As", "As", "As", "B", "B", "B", "B", "B", "B", "As", "As", "As", "As", "As", "As", "B", "B", "B", "B", "B", "B", "As", "As", "As", "As", "As", "As", "B", "B", "B", "B", "B", "B", "As", "As", "As", "As", "As", "As", "Ir", "Ir", "Nb", "Nb", "Nb", "Nb", "Ir", "Nb", "Ir", "Ir", "Ir", "Nb", "Ir", "Nb", "Ir", "Nb", "Ir", "Ir", "Nb", "Nb", "Nb", "Nb", "Nb", "Nb", "Nb", "Ir", "Ir", "Ir", "Ir", "Ir", "Nb", "Nb", "Nb", "Nb", "Nb", "Ir", "Ir", "Ir", "Ir", "Ir"], "cartesian_positions_angstrom": [[-2.021, 10.417, -13.491], [-6.082, 6.363, -13.484], [0.034, 2.321, -13.46], [-1.333, 7.706, -13.446], [-2.676, 2.879, -13.428], [-4.057, 8.28, -13.394], [1.35, 6.939, -13.401], [-3.364, 5.578, -13.386], [-0.642, 5.02, -13.357], [2.012, 4.223, -13.36], [-1.08, 9.182, -11.258], [-1.823, 11.867, -11.241], [-5.832, 7.769, -11.235], [1.606, 8.433, -11.22], [2.256, 5.684, -11.179], [-2.461, 4.362, -11.154], [-3.119, 7.05, -11.104], [-3.74, 9.732, -11.108], [0.243, 3.666, -10.867], [-0.301, 6.512, -10.869], [0.095, 1.827, -9.076], [-0.137, 8.368, -9.073], [-3.314, 11.472, -9.001], [-0.021, 5.096, -8.938], [-3.392, 5.369, -8.937], [-3.403, 8.417, -8.822], [1.682, 8.468, -7.917], [1.723, 5.086, -7.811], [-1.682, 11.832, -7.769], [-1.703, 5.1, -7.737], [-5.096, 8.466, -7.704], [-1.702, 8.446, -7.695], [1.716, 6.789, -6.643], [-1.709, 3.373, -6.627], [-5.129, 6.756, -6.56], [1.688, 3.403, -6.561], [-1.648, 10.156, -6.552], [-1.68, 6.765, -6.525], [-6.79, 6.777, -5.375], [-0.015, 3.388, -5.398], [0.028, 6.772, -5.389], [-3.365, 3.374, -5.372], [-3.403, 6.765, -5.377], [-3.374, 10.163, -5.384], [-0.005, 1.7, -4.19], [0.003, 5.078, -4.194], [0.012, 8.458, -4.184], [-3.38, 5.074, -4.185], [-3.388, 8.465, -4.189], [-3.392, 11.85, -4.186], [-5.077, 5.077, -2.992], [-5.077, 8.461, -2.992], [1.692, 5.077, -2.992], [-1.692, 1.692, -2.992], [-1.692, 5.077, -2.992], [-1.692, 8.461, -2.992], [-5.077, 6.769, -1.795], [-5.077, 10.154, -1.795], [1.692, 6.769, -1.795], [-1.692, 3.384, -1.795], [-1.692, 6.769, -1.795], [-1.692, 10.154, -1.795], [-3.384, 3.384, -0.598], [-3.384, 6.769, -0.598], [-3.384, 10.154, -0.598], [-6.769, 6.769, -0.598], [0.0, 3.384, -0.598], [0.0, 6.769, -0.598], [-3.384, 5.077, 0.598], [-3.384, 8.461, 0.598], [-3.384, 11.846, 0.598], [0.0, 1.692, 0.598], [0.0, 5.077, 0.598], [0.0, 8.461, 0.598], [-1.692, 1.692, 1.795], [-1.692, 5.077, 1.795], [-1.692, 8.461, 1.795], [-5.077, 5.077, 1.795], [-5.077, 8.461, 1.795], [1.692, 5.077, 1.795], [-1.692, 3.384, 2.992], [-1.692, 6.769, 2.992], [-1.692, 10.154, 2.992], [-5.077, 6.769, 2.992], [-5.077, 10.154, 2.992], [1.692, 6.769, 2.992], [-6.774, 6.77, 4.189], [0.0, 3.384, 4.182], [0.003, 6.766, 4.19], [-3.388, 3.382, 4.189], [-3.385, 6.767, 4.187], [-3.383, 10.152, 4.189], [-0.004, 1.698, 5.379], [0.005, 5.071, 5.381], [-0.002, 8.459, 5.389], [-3.379, 5.076, 5.383], [-3.392, 8.458, 5.384], [-3.384, 11.846, 5.386], [-5.07, 5.089, 6.577], [-1.704, 8.442, 6.581], [-1.682, 5.071, 6.576], [-5.09, 8.46, 6.578], [-1.687, 1.711, 6.583], [1.69, 5.058, 6.586], [-1.693, 10.153, 7.728], [1.693, 6.774, 7.739], [-5.081, 6.79, 7.785], [-1.694, 6.734, 7.786], [1.67, 3.358, 7.801], [-1.674, 3.408, 7.806], [-3.371, 10.133, 8.924], [-0.02, 10.161, 8.931], [0.014, 6.782, 8.933], [3.371, 6.754, 8.942], [-3.393, 6.753, 9.012], [0.0, 3.385, 9.079], [-3.458, 11.803, 10.108], [0.06, 8.489, 10.115], [-3.141, 8.476, 10.146], [-3.615, 5.025, 10.184], [0.196, 5.169, 10.221], [-0.17, 1.613, 10.24], [-1.946, 11.498, 12.105], [-1.405, 8.678, 12.123], [1.462, 8.151, 12.286], [2.018, 5.449, 12.311], [-3.378, 6.784, 12.326], [-4.068, 9.501, 12.338], [-0.732, 5.971, 12.392], [-2.619, 4.041, 12.424], [-6.033, 7.436, 12.435], [0.102, 3.356, 12.572], [-3.136, 8.265, 14.538], [-1.141, 10.163, 14.516], [-3.797, 10.978, 14.568], [-0.438, 7.556, 14.577], [-2.467, 5.562, 14.596], [-5.18, 6.028, 14.604], [2.28, 6.893, 14.627], [-1.796, 2.816, 14.674], [0.224, 4.832, 14.714], [0.917, 2.007, 14.718], [1.354, 8.147, 16.978], [-2.732, 4.128, 16.922], [-3.41, 6.871, 16.922], [-4.052, 9.566, 16.939], [2.048, 5.455, 16.965], [-6.108, 7.36, 16.97], [-0.019, 3.325, 16.974], [-0.701, 6.05, 16.945], [-1.37, 8.74, 16.91], [-2.036, 11.431, 16.943], [-0.48, 7.475, 19.271], [-1.145, 10.142, 19.258], [-5.189, 6.06, 19.276], [-5.875, 8.796, 19.261], [0.217, 4.783, 19.282], [2.267, 6.886, 19.296], [-1.799, 2.838, 19.26], [-2.48, 5.554, 19.226], [-3.164, 8.261, 19.248], [-3.832, 10.967, 19.287]]}, "structure_relaxed_in_r2scan": {"lattice_angstrom": [[3.384, 6.769, 0.0], [-6.769, 6.769, 0.0], [2.612, 0.391, 35.011]], "species": ["Nb", "Nb", "Nb", "Nb", "Ir", "Ir", "Ir", "Ir", "Nb", "Ir", "Ir", "Ir", "Ir", "Nb", "Nb", "Nb", "Nb", "Nb", "Ir", "Ir", "As", "As", "As", "As", "As", "As", "B", "B", "B", "B", "B", "B", "As", "As", "As", "As", "As", "As", "B", "B", "B", "B", "B", "B", "As", "As", "As", "As", "As", "As", "B", "B", "B", "B", "B", "B", "As", "As", "As", "As", "As", "As", "B", "B", "B", "B", "B", "B", "As", "As", "As", "As", "As", "As", "B", "B", "B", "B", "B", "B", "As", "As", "As", "As", "As", "As", "B", "B", "B", "B", "B", "B", "As", "As", "As", "As", "As", "As", "B", "B", "B", "B", "B", "B", "As", "As", "As", "As", "As", "As", "B", "B", "B", "B", "B", "B", "As", "As", "As", "As", "As", "As", "Ir", "Ir", "Nb", "Nb", "Nb", "Nb", "Ir", "Nb", "Ir", "Ir", "Ir", "Nb", "Ir", "Nb", "Ir", "Nb", "Ir", "Ir", "Nb", "Nb", "Nb", "Nb", "Nb", "Nb", "Nb", "Ir", "Ir", "Ir", "Ir", "Ir", "Nb", "Nb", "Nb", "Nb", "Nb", "Ir", "Ir", "Ir", "Ir", "Ir"], "cartesian_positions_angstrom": [[-2.078, 10.469, -13.511], [-6.119, 6.404, -13.537], [0.037, 2.359, -13.496], [-1.393, 7.775, -13.444], [-2.656, 2.894, -13.449], [-4.049, 8.299, -13.442], [1.354, 6.938, -13.4], [-3.341, 5.595, -13.399], [-0.666, 5.082, -13.39], [2.01, 4.232, -13.362], [-1.032, 9.194, -11.288], [-1.809, 11.89, -11.306], [-5.834, 7.814, -11.284], [1.631, 8.43, -11.267], [2.311, 5.664, -11.176], [-2.431, 4.369, -11.152], [-3.127, 7.027, -11.108], [-3.693, 9.741, -11.13], [0.258, 3.688, -10.886], [-0.26, 6.524, -10.885], [0.094, 1.837, -9.086], [-0.12, 8.374, -9.083], [-3.351, 11.519, -8.979], [-0.015, 5.107, -8.933], [-3.369, 5.324, -8.941], [-3.394, 8.455, -8.843], [1.687, 8.474, -7.92], [1.706, 5.071, -7.782], [-1.68, 11.829, -7.791], [-1.696, 5.105, -7.734], [-5.093, 8.47, -7.731], [-1.693, 8.443, -7.719], [1.717, 6.791, -6.637], [-1.711, 3.373, -6.62], [-5.12, 6.757, -6.575], [1.678, 3.39, -6.552], [-1.651, 10.154, -6.562], [-1.677, 6.772, -6.527], [-6.782, 6.776, -5.379], [-0.019, 3.379, -5.387], [0.028, 6.779, -5.385], [-3.369, 3.375, -5.37], [-3.4, 6.764, -5.38], [-3.375, 10.16, -5.385], [-0.006, 1.694, -4.185], [0.001, 5.078, -4.194], [0.011, 8.459, -4.18], [-3.383, 5.074, -4.185], [-3.388, 8.462, -4.189], [-3.39, 11.85, -4.187], [-5.077, 5.077, -2.992], [-5.077, 8.461, -2.992], [1.692, 5.077, -2.992], [-1.692, 1.692, -2.992], [-1.692, 5.077, -2.992], [-1.692, 8.461, -2.992], [-5.077, 6.769, -1.795], [-5.077, 10.154, -1.795], [1.692, 6.769, -1.795], [-1.692, 3.384, -1.795], [-1.692, 6.769, -1.795], [-1.692, 10.154, -1.795], [-3.384, 3.384, -0.598], [-3.384, 6.769, -0.598], [-3.384, 10.154, -0.598], [-6.769, 6.769, -0.598], [0.0, 3.384, -0.598], [0.0, 6.769, -0.598], [-3.384, 5.077, 0.598], [-3.384, 8.461, 0.598], [-3.384, 11.846, 0.598], [0.0, 1.692, 0.598], [0.0, 5.077, 0.598], [0.0, 8.461, 0.598], [-1.692, 1.692, 1.795], [-1.692, 5.077, 1.795], [-1.692, 8.461, 1.795], [-5.077, 5.077, 1.795], [-5.077, 8.461, 1.795], [1.692, 5.077, 1.795], [-1.692, 3.384, 2.992], [-1.692, 6.769, 2.992], [-1.692, 10.154, 2.992], [-5.077, 6.769, 2.992], [-5.077, 10.154, 2.992], [1.692, 6.769, 2.992], [-6.774, 6.77, 4.185], [0.002, 3.388, 4.182], [0.004, 6.769, 4.19], [-3.388, 3.383, 4.19], [-3.383, 6.767, 4.183], [-3.382, 10.154, 4.187], [-0.007, 1.701, 5.372], [0.004, 5.077, 5.384], [-0.003, 8.46, 5.392], [-3.378, 5.078, 5.381], [-3.391, 8.458, 5.376], [-3.384, 11.85, 5.383], [-5.068, 5.094, 6.568], [-1.709, 8.436, 6.579], [-1.682, 5.068, 6.58], [-5.089, 8.462, 6.56], [-1.683, 1.714, 6.583], [1.694, 5.07, 6.586], [-1.697, 10.155, 7.72], [1.701, 6.788, 7.751], [-5.08, 6.798, 7.776], [-1.7, 6.73, 7.796], [1.672, 3.357, 7.781], [-1.676, 3.405, 7.815], [-3.374, 10.143, 8.907], [-0.033, 10.146, 8.939], [0.022, 6.776, 8.944], [3.39, 6.778, 8.965], [-3.408, 6.746, 9.019], [0.021, 3.384, 9.079], [-3.469, 11.811, 10.094], [0.006, 8.48, 10.122], [-3.182, 8.484, 10.14], [-3.685, 5.012, 10.175], [0.179, 5.157, 10.204], [-0.099, 1.638, 10.279], [-2.017, 11.411, 12.096], [-1.419, 8.578, 12.108], [1.457, 8.135, 12.272], [2.05, 5.397, 12.398], [-3.344, 6.675, 12.302], [-4.058, 9.347, 12.405], [-0.711, 5.836, 12.386], [-2.632, 4.036, 12.4], [-6.044, 7.336, 12.466], [0.102, 3.239, 12.57], [-3.132, 8.201, 14.566], [-1.098, 10.049, 14.516], [-3.786, 10.911, 14.578], [-0.388, 7.423, 14.55], [-2.474, 5.486, 14.586], [-5.122, 5.945, 14.615], [2.273, 6.83, 14.632], [-1.801, 2.756, 14.64], [0.274, 4.711, 14.731], [0.928, 1.913, 14.734], [1.227, 8.191, 16.966], [-2.829, 4.125, 16.911], [-3.502, 6.841, 16.924], [-4.158, 9.569, 16.934], [1.931, 5.501, 16.978], [-6.164, 7.311, 16.961], [-0.09, 3.262, 16.966], [-0.77, 5.989, 16.914], [-1.434, 8.682, 16.883], [-2.103, 11.383, 16.919], [-0.424, 7.338, 19.249], [-1.083, 10.016, 19.218], [-5.147, 5.945, 19.255], [-5.829, 8.69, 19.27], [0.261, 4.656, 19.252], [2.264, 6.838, 19.295], [-1.793, 2.786, 19.273], [-2.474, 5.494, 19.234], [-3.158, 8.204, 19.228], [-3.83, 10.911, 19.264]]}}], "notes_on_the_results": {"notes": ["in cell 1 the two interfaces together are rich in the semiconductor's anions, as the search could choose among a face's endings and add atoms; a real contact with fewer to draw on could have another barrier", "the search could add or remove atoms at the chemical potentials given, as if from a reservoir, and the interface energy includes what that gained; had the two crystals been their only source, with pure elements left over, the same cells would give 1.12 J/m², or less if those elements reacted in turn"]}, "run_times": ["structure search with the learned potential PET-MAD, 5 runs (99 to 162 atoms): 545 to 1,263 s each on 16 vCPUs (AMD EPYC, Intel Xeon).", "r²SCAN relaxation in our DFT code (162 atoms): 625 s on 16 vCPUs (Intel Xeon).", "r²SCAN single point in our DFT code (162 atoms): 2,332 s on 16 vCPUs (Intel Xeon)."]}